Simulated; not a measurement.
{"material": "amorphous SiO₂/largely crystalline HfO₂ with an oxide layer of 50% Mg and 50% Sc", "family": "dipole layers between amorphous silica and largely crystalline hafnia", "design": {"dopant": "Sc", "codopant": "Mg", "share": 50}, "added_cations_1e14_per_cm2": {"Mg": 3.63, "Sc": 3.63}, "method": "Learned potentials made this structure. NEP89 quenched the two films, and PET-MAD relaxed them, and then, with every mass set to 25 u, melted the middle of the stack at 5000 K, held it at 3200 K for 4.5 ps, cooled it to 1400 K in 9 ps and then to 100 K, and relaxed it. r²SCAN at 500 eV (PAW, Γ point, dipole correction) then relaxed it for up to 12 steps, towards 0.12 eV/Å. Atoms tagged 0 stayed where the potentials put them, and those tagged 2 moved as one body. The undoped stacks' and crystalline oxides' values were calculated beforehand in the DFT code, with the same PAW files. A threshold shift is the vacuum step of a blank, which is the same stack with a layer of HfO₂, less this stack's.", "check_against_measurements": "This method missed its check: for six elements, differences between mean shifts were 0.32 V off, where 0.25 was allowed and predicting no change gives 0.44. That supports a large change's direction, and not its size. The other quantities are unchecked. Measured with Sc alone, in other stacks: −0.05 V for a whole film of its oxide, with fixed charge taken out (Adachi et al., ECS Transactions 11(4), 157, 2007).", "limits": "There is no silicon channel, gate metal or fixed charge, and the layer was put at the interface by hand. The potentials have no explicit long-range electrostatics. PET-MAD's energies favour large dipoles more than r²SCAN's do, so it probably exaggerates differences between layers. The slab's free faces can set its gap. The melt's height is fixed by an assumed volume for each oxide, which the added thickness mostly repeats.", "note": "This is one small glass. Its step scatters from glass to glass by 0.6 to 1.2 V, depending on the layer, so only the mean of many is a prediction. A state's shares are as the DFT code divides it among the atoms, and another division would give other shares.", "zero_of_the_shifts": "The blank only adds HfO₂ to HfO₂, which should shift nothing, yet its vacuum step lies 0.26 ± 0.05 V from that of the stack with no layer, for an unknown cause. So the zero of these shifts is unsure by about that much, and those from the blank were mostly more negative than the measured ones.", "threshold_shift_of_all_cells_V": {"mean": -0.277, "standard_error": 0.072, "cells": 128, "mean_from_the_stack_with_no_layer": -0.012}, "r2SCAN": {"vacuum_step_hafnia_less_silica_eV": -0.788, "slab_gap_eV": 4.346, "highest_filled_state_shares": {"O": 0.95, "Si": 0.0, "Hf": 0.05, "Mg": 0.0, "Sc": 0.0}, "lowest_empty_state_shares": {"O": 0.54, "Si": 0.12, "Hf": 0.24, "Mg": 0.03, "Sc": 0.07}, "threshold_shift_V": -0.639, "largest_force_left_eV_per_angstrom": 0.187, "dopants": {"Mg": {"effective_coordination_number": 4.68, "oxygen_bond_angstrom": 2.037, "share_of_its_oxygens_on_Si": 0.63, "share_of_its_oxygens_on_Hf": 0.58}, "Sc": {"effective_coordination_number": 4.15, "oxygen_bond_angstrom": 2.037, "share_of_its_oxygens_on_Si": 0.53, "share_of_its_oxygens_on_Hf": 0.47}}, "Si_O_Si_bridges": 38, "oxygens_on_one_Si": 19, "O_O_bonds": 0}, "structure_from_the_learned_potentials": {"cell_angstrom": [10.5, 10.5, 28.0], "elements": "O Si Si Si O O O Si O O O Si Si O Si O Si Si Si O Si O O Si O O O Si Si O O O O O Si O O Si O O Si O O O O Si O O Si O O O O Si O Si O O O Si Si O O Si O O O O O O O O O O O O O O O Hf O O O Hf O O O Hf O O Hf O Hf O O O O Hf O O O Hf O O Hf O O Hf Hf Hf O O O Hf O Hf O O O O O Hf Hf Hf Hf O O O Hf Hf O O Hf O O O Hf Hf Hf O Hf O O O O O O Mg O Mg O Sc Sc Sc Mg O O Mg O O O Sc", "tags": "001111000001101110010001101001100011101001111100110101001111100011011110122121111112121212212111211222211221211221212212121221111222122211212221111111111111111111", "positions_angstrom": [[3.377, 3.662, 5.768], [4.443, 4.417, 6.752], [7.2, 6.568, 8.929], [2.939, 0.548, 12.275], [4.929, 9.963, 15.409], [0.282, 7.029, 12.984], [4.053, 10.207, 8.216], [3.452, 9.07, 7.213], [10.32, 10.194, 5.581], [0.429, 7.787, 6.864], [9.6, 4.135, 7.079], [4.081, 7.041, 11.265], [4.351, 9.987, 9.857], [0.727, 4.237, 5.124], [5.131, 0.643, 14.358], [1.797, 9.986, 12.68], [1.784, 6.489, 13.265], [1.226, 7.245, 8.213], [0.24, 4.218, 8.198], [4.407, 0.244, 12.959], [5.361, 7.169, 6.696], [0.87, 9.965, 8.036], [9.397, 2.346, 5.09], [9.759, 2.762, 15.49], [0.118, 1.462, 10.04], [4.699, 8.564, 6.309], [7.924, 0.598, 11.958], [9.644, 3.925, 5.492], [10.428, 0.563, 8.711], [2.55, 7.148, 11.904], [9.208, 10.035, 9.119], [4.219, 6.012, 6.629], [7.773, 5.666, 7.723], [6.551, 6.678, 5.704], [1.966, 3.529, 12.127], [5.235, 3.455, 10.621], [10.176, 3.961, 9.63], [0.819, 9.331, 6.536], [4.554, 2.135, 14.844], [2.749, 7.837, 8.051], [1.814, 3.294, 5.97], [8.374, 7.636, 9.214], [3.267, 0.415, 10.664], [9.827, 3.622, 16.879], [5.127, 6.337, 15.213], [5.926, 6.111, 13.808], [6.019, 4.172, 6.359], [0.948, 5.666, 8.309], [6.954, 10.06, 11.363], [5.883, 10.451, 10.222], [9.992, 1.498, 7.458], [10.462, 1.115, 17.706], [1.41, 1.772, 5.56], [4.04, 4.237, 9.9], [2.364, 9.515, 6.085], [7.235, 5.285, 6.214], [5.001, 6.686, 12.553], [2.64, 3.776, 10.667], [0.544, 7.931, 9.554], [9.933, 2.822, 10.738], [9.497, 8.584, 9.773], [4.112, 3.984, 8.276], [5.928, 7.349, 8.224], [10.37, 1.303, 5.876], [6.968, 5.745, 10.274], [0.401, 3.181, 11.985], [1.483, 3.366, 7.568], [7.012, 8.603, 11.912], [4.232, 8.472, 10.487], [8.411, 2.998, 11.146], [4.083, 5.859, 10.172], [8.346, 4.826, 5.097], [0.749, 2.849, 14.875], [3.385, 5.238, 21.092], [10.384, 10.486, 21.089], [8.425, 1.356, 19.158], [6.884, 7.765, 20.902], [3.426, 6.534, 17.222], [4.976, 3.937, 18.683], [3.403, 7.894, 18.834], [5.134, 6.582, 19.2], [1.854, 1.272, 19.286], [3.404, 9.175, 17.205], [10.385, 3.764, 22.478], [1.631, 9.04, 19.068], [8.633, 2.47, 22.849], [8.541, 3.382, 14.576], [1.634, 1.1, 21.372], [3.358, 1.311, 17.217], [5.134, 7.722, 22.857], [3.385, 3.762, 22.474], [8.86, 9.156, 18.72], [5.136, 1.099, 21.372], [2.244, 7.373, 14.563], [1.721, 6.548, 19.234], [6.782, 1.47, 17.122], [3.383, 2.511, 20.888], [8.553, 0.246, 17.431], [5.103, 1.363, 19.171], [1.638, 4.91, 22.908], [3.384, 10.484, 21.086], [8.634, 6.356, 21.389], [1.634, 2.47, 22.842], [9.422, 9.298, 14.141], [2.566, 2.237, 15.45], [8.635, 10.166, 22.906], [10.385, 5.24, 21.096], [7.052, 8.012, 18.776], [10.383, 9.019, 22.484], [1.672, 10.455, 17.633], [2.116, 4.863, 13.118], [5.134, 2.468, 22.844], [10.377, 2.515, 20.891], [6.628, 3.107, 14.962], [5.135, 4.909, 22.907], [10.442, 7.83, 18.685], [10.375, 7.766, 20.903], [8.632, 7.723, 22.864], [0.314, 9.054, 16.814], [6.883, 2.513, 20.889], [6.097, 4.445, 13.505], [8.634, 1.103, 21.374], [6.735, 2.781, 18.714], [5.137, 6.351, 21.385], [6.886, 3.762, 22.477], [8.685, 6.7, 19.296], [5.179, 9.087, 19.004], [8.421, 3.886, 18.937], [5.156, 10.45, 17.529], [3.384, 9.018, 22.481], [6.886, 5.238, 21.094], [1.636, 10.165, 22.903], [10.171, 2.782, 18.802], [5.133, 10.165, 22.904], [1.632, 7.723, 22.856], [8.636, 4.911, 22.91], [5.265, 5.552, 17.375], [3.249, 2.722, 18.734], [6.885, 9.017, 22.483], [1.441, 3.817, 18.877], [1.635, 6.352, 21.386], [6.885, 10.485, 21.089], [3.382, 7.763, 20.9], [6.542, 4.037, 16.688], [1.789, 0.344, 15.481], [7.425, 6.647, 13.777], [9.17, 1.202, 15.581], [1.061, 8.479, 11.606], [6.981, 6.56, 17.379], [8.494, 0.505, 13.825], [9.638, 8.755, 11.345], [8.727, 7.868, 12.958], [1.64, 5.346, 17.559], [0.778, 9.188, 14.845], [8.669, 5.401, 17.664], [6.93, 9.445, 17.23], [10.428, 6.316, 17.32], [3.846, 7.884, 15.628], [2.864, 3.754, 16.761], [2.622, 2.133, 12.791], [6.671, 1.149, 14.221], [6.857, 4.149, 11.383]]}, "structure_after_r2SCAN": {"cell_angstrom": [10.5, 10.5, 28.0], "elements": "O Si Si Si O O O Si O O O Si Si O Si O Si Si Si O Si O O Si O O O Si Si O O O O O Si O O Si O O Si O O O O Si O O Si O O O O Si O Si O O O Si Si O O Si O O O O O O O O O O O O O O O Hf O O O Hf O O O Hf O O Hf O Hf O O O O Hf O O O Hf O O Hf O O Hf Hf Hf O O O Hf O Hf O O O O O Hf Hf Hf Hf O O O Hf Hf O O Hf O O O Hf Hf Hf O Hf O O O O O O Mg O Mg O Sc Sc Sc Mg O O Mg O O O Sc", "tags": "001111000001101110010001101001100011101001111100110101001111100011011110122121111112121212212111211222211221211221212212121221111222122211212221111111111111111111", "positions_angstrom": [[3.377, 3.662, 5.768], [4.443, 4.417, 6.752], [7.222, 6.606, 8.895], [2.762, 0.402, 12.172], [4.904, 9.601, 15.208], [0.203, 6.84, 12.89], [4.053, 10.207, 8.216], [3.452, 9.07, 7.213], [10.32, 10.194, 5.581], [0.429, 7.787, 6.864], [9.6, 4.135, 7.079], [3.993, 6.984, 11.19], [4.296, 9.957, 9.854], [0.727, 4.237, 5.124], [5.059, 0.284, 14.152], [1.549, 9.901, 12.507], [1.723, 6.364, 13.168], [1.226, 7.245, 8.213], [0.24, 4.218, 8.198], [4.167, -0.075, 12.853], [5.361, 7.169, 6.696], [0.87, 9.965, 8.036], [9.397, 2.346, 5.09], [9.665, 2.497, 15.245], [0.131, 1.482, 10.022], [4.699, 8.564, 6.309], [8.109, 0.487, 11.686], [9.644, 3.925, 5.492], [10.428, 0.563, 8.711], [2.455, 7.06, 11.81], [9.221, 10.064, 9.146], [4.219, 6.012, 6.629], [7.773, 5.666, 7.723], [6.551, 6.678, 5.704], [1.989, 3.443, 12.081], [5.37, 3.626, 10.616], [10.146, 3.966, 9.617], [0.819, 9.331, 6.536], [4.526, 1.762, 14.698], [2.749, 7.837, 8.051], [1.814, 3.294, 5.97], [8.363, 7.738, 8.939], [3.144, 0.368, 10.577], [9.616, 3.365, 16.624], [5.14, 6.223, 15.067], [5.786, 5.786, 13.658], [6.019, 4.172, 6.359], [0.948, 5.666, 8.309], [6.93, 10.052, 11.357], [5.814, 10.432, 10.259], [9.992, 1.498, 7.458], [10.44, 0.95, 17.508], [1.41, 1.772, 5.56], [4.094, 4.24, 9.889], [2.364, 9.515, 6.085], [7.235, 5.285, 6.214], [4.866, 6.482, 12.462], [2.734, 3.68, 10.665], [0.514, 7.938, 9.528], [9.912, 2.82, 10.722], [9.452, 8.572, 9.686], [4.112, 3.984, 8.276], [5.928, 7.349, 8.224], [10.37, 1.303, 5.876], [7.096, 5.908, 10.314], [0.42, 3.179, 11.932], [1.483, 3.366, 7.568], [6.854, 8.681, 12.11], [4.182, 8.442, 10.483], [8.41, 3.038, 11.18], [4.002, 5.869, 10.042], [8.346, 4.826, 5.097], [0.676, 2.641, 14.705], [3.34, 4.98, 20.832], [10.338, 10.229, 20.829], [8.347, 1.128, 18.856], [6.838, 7.507, 20.642], [3.38, 6.334, 16.978], [4.915, 3.695, 18.442], [3.337, 7.661, 18.594], [5.081, 6.339, 18.956], [1.863, 1.013, 19.052], [3.331, 8.991, 17.014], [10.339, 3.506, 22.218], [1.553, 8.786, 18.824], [8.587, 2.212, 22.589], [8.405, 2.997, 14.308], [1.589, 0.842, 21.112], [3.297, 1.106, 16.984], [5.088, 7.464, 22.598], [3.34, 3.504, 22.215], [8.809, 8.919, 18.543], [5.09, 0.842, 21.112], [2.166, 7.28, 14.443], [1.664, 6.292, 18.972], [6.725, 1.31, 16.739], [3.337, 2.253, 20.629], [8.598, -0.043, 17.186], [5.097, 1.119, 18.901], [1.593, 4.652, 22.649], [3.339, 10.226, 20.826], [8.589, 6.098, 21.129], [1.588, 2.212, 22.583], [9.275, 9.007, 14.008], [2.514, 2.013, 15.226], [8.589, 9.909, 22.646], [10.34, 4.982, 20.836], [7.009, 7.795, 18.544], [10.338, 8.762, 22.225], [1.616, 10.246, 17.439], [2.146, 4.76, 13.088], [5.089, 2.211, 22.584], [10.331, 2.257, 20.631], [6.526, 2.704, 14.894], [5.089, 4.651, 22.648], [10.373, 7.572, 18.447], [10.33, 7.509, 20.643], [8.586, 7.466, 22.604], [0.107, 8.931, 16.642], [6.838, 2.255, 20.63], [5.825, 4.122, 13.539], [8.588, 0.845, 21.115], [6.688, 2.554, 18.438], [5.091, 6.094, 21.126], [6.84, 3.504, 22.217], [8.644, 6.449, 19.031], [5.124, 8.841, 18.758], [8.341, 3.692, 18.742], [5.106, 10.218, 17.306], [3.339, 8.76, 22.221], [6.841, 4.98, 20.834], [1.59, 9.907, 22.643], [10.067, 2.606, 18.562], [5.088, 9.907, 22.644], [1.586, 7.466, 22.596], [8.591, 4.653, 22.65], [5.218, 5.343, 17.156], [3.197, 2.507, 18.492], [6.839, 8.76, 22.224], [1.374, 3.57, 18.562], [1.589, 6.095, 21.126], [6.84, 10.227, 20.829], [3.337, 7.505, 20.641], [6.534, 3.853, 16.501], [1.719, 0.118, 15.288], [7.323, 6.085, 13.25], [9.193, 0.899, 15.339], [0.898, 8.312, 11.542], [6.93, 6.374, 17.133], [8.474, 0.264, 13.597], [9.454, 8.517, 11.268], [8.552, 7.623, 12.822], [1.618, 5.137, 17.273], [0.643, 8.994, 14.685], [8.589, 5.159, 17.38], [6.903, 9.267, 17.036], [10.386, 6.084, 17.036], [3.834, 7.758, 15.417], [2.864, 3.564, 16.477], [2.564, 1.995, 12.748], [6.584, 0.754, 13.898], [6.969, 4.31, 11.485]]}, "run_times": ["melt and quench of 2 cells with the learned potential PET-MAD, 64 runs (162 atoms): 2,001 to 4,975 s each on 4 vCPUs (AMD EPYC, Intel Xeon).", "r²SCAN relaxation, 128 runs (162 atoms): 108 to 693 s each on 16 vCPUs (AMD EPYC, Intel Xeon).", "HSE06 single point, 4 runs (162 atoms): 415 to 692 s each on 16 vCPUs (AMD EPYC)."]}